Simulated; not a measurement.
{"material": "amorphous SiO₂/largely crystalline HfO₂ with an oxide layer of 50% Ba and 50% Ca", "family": "dipole layers between amorphous silica and largely crystalline hafnia", "design": {"dopant": "Ca", "codopant": "Ba", "share": 50}, "added_cations_1e14_per_cm2": {"Ba": 3.63, "Ca": 3.63}, "method": "Learned potentials made this structure. NEP89 quenched the two films, and PET-MAD relaxed them, and then, with every mass set to 25 u, melted the middle of the stack at 5000 K, held it at 3200 K for 4.5 ps, cooled it to 1400 K in 9 ps and then to 100 K, and relaxed it. r²SCAN at 500 eV (PAW, Γ point, dipole correction) then relaxed it for up to 12 steps, towards 0.12 eV/Å. Atoms tagged 0 stayed where the potentials put them, and those tagged 2 moved as one body. The undoped stacks' and crystalline oxides' values were calculated beforehand in the DFT code, with the same PAW files. A threshold shift is the vacuum step of a blank, which is the same stack with a layer of HfO₂, less this stack's.", "check_against_measurements": "This method missed its check: for six elements, differences between mean shifts were 0.32 V off, where 0.25 was allowed and predicting no change gives 0.44. That supports a large change's direction, and not its size. The other quantities are unchecked. No measured shift was compared for Ba. No measured shift was compared for Ca.", "limits": "There is no silicon channel, gate metal or fixed charge, and the layer was put at the interface by hand. The potentials have no explicit long-range electrostatics. PET-MAD's energies favour large dipoles more than r²SCAN's do, so it probably exaggerates differences between layers. The slab's free faces can set its gap. The melt's height is fixed by an assumed volume for each oxide, which the added thickness mostly repeats.", "note": "This is one small glass. Its step scatters from glass to glass by 0.6 to 1.2 V, depending on the layer, so only the mean of many is a prediction. A state's shares are as the DFT code divides it among the atoms, and another division would give other shares.", "zero_of_the_shifts": "The blank only adds HfO₂ to HfO₂, which should shift nothing, yet its vacuum step lies 0.26 ± 0.05 V from that of the stack with no layer, for an unknown cause. So the zero of these shifts is unsure by about that much, and those from the blank were mostly more negative than the measured ones.", "threshold_shift_of_all_cells_V": {"mean": -1.093, "standard_error": 0.077, "cells": 128, "mean_from_the_stack_with_no_layer": -0.828}, "r2SCAN": {"vacuum_step_hafnia_less_silica_eV": 0.3, "slab_gap_eV": 3.343, "highest_filled_state_shares": {"O": 0.94, "Si": 0.0, "Hf": 0.03, "Ca": 0.01, "Ba": 0.02}, "lowest_empty_state_shares": {"O": 0.67, "Si": 0.21, "Hf": 0.0, "Ca": 0.1, "Ba": 0.02}, "threshold_shift_V": -1.327, "largest_force_left_eV_per_angstrom": 0.052, "dopants": {"Ba": {"effective_coordination_number": 4.98, "oxygen_bond_angstrom": 2.679, "share_of_its_oxygens_on_Si": 0.48, "share_of_its_oxygens_on_Hf": 0.52}, "Ca": {"effective_coordination_number": 4.59, "oxygen_bond_angstrom": 2.316, "share_of_its_oxygens_on_Si": 0.53, "share_of_its_oxygens_on_Hf": 0.47}}, "Si_O_Si_bridges": 45, "oxygens_on_one_Si": 7, "O_O_bonds": 0}, "structure_from_the_learned_potentials": {"cell_angstrom": [10.5, 10.5, 29.0], "elements": "O Si O Si O O O O O O Si O Si O O O O Si O Si O O O Si O O Si O O O O Si Si Si O O Si O Si O O O O O O O Si Si Si O Si O Si Si O Si O O O O Si O Si Si O O O O O O Si O O Hf O O O O O O O Hf O O Hf O O Hf Hf Hf Hf O O O O O Hf O O O O O Hf O Hf Hf Hf O Hf O Hf Hf O O O Hf O Hf Hf O O O O Hf O O O O O O Hf O O Hf O O Hf O O Hf Hf O O O Ca O Ba O Ca O Ca O Ca O O O O Ba Ba Ba", "tags": "1000110001011011010110111001100111110001110011100010011110000100000001001121121222111222111222112121122121211221121121122122122221122211211222111111111111111111", "positions_angstrom": [[1.111, 3.068, 10.22], [8.499, 0.38, 6.375], [6.005, 5.307, 7.967], [9.253, 5.872, 6.91], [7.316, 2.325, 11.996], [6.862, 3.918, 9.984], [2.183, 1.842, 8.156], [8.112, 10.235, 7.818], [0.698, 2.908, 6.236], [6.079, 9.17, 9.371], [9.8, 2.844, 7.083], [8.868, 6.287, 10.775], [0.96, 1.802, 9.275], [5.594, 0.103, 7.349], [2.451, 4.608, 11.61], [8.91, 0.346, 11.212], [1.512, 9.627, 7.824], [5.924, 9.379, 13.181], [10.091, 1.973, 8.419], [9.974, 6.68, 9.644], [4.307, 4.216, 9.612], [7.318, 10.379, 5.363], [6.78, 1.082, 9.68], [3.992, 4.691, 11.149], [6.344, 10.43, 11.94], [7.854, 5.862, 6.078], [1.434, 7.113, 6.061], [0.073, 1.477, 13.002], [2.961, 8.521, 9.717], [1.994, 0.681, 5.795], [9.397, 4.352, 7.449], [0.736, 8.045, 11.796], [10.47, 0.497, 11.783], [0.944, 4.457, 10.951], [8.862, 5.827, 14.087], [5.429, 10.179, 14.433], [5.011, 2.874, 6.16], [5.503, 6.865, 5.86], [4.252, 7.87, 5.868], [4.623, 8.704, 12.252], [2.218, 7.556, 12.272], [0.901, 0.616, 10.379], [9.069, 6.907, 8.174], [4.816, 9.271, 5.152], [0.265, 7.985, 10.211], [10.217, 7.126, 12.651], [6.74, 3.778, 11.634], [2.5, 8.381, 8.216], [2.096, 2.129, 6.551], [8.59, 2.023, 6.353], [3.805, 7.3, 12.519], [5.71, 4.23, 5.579], [5.738, 3.947, 8.844], [9.183, 5.733, 12.481], [7.51, 5.006, 12.298], [7.405, 0.9, 11.203], [0.588, 5.492, 9.727], [1.685, 7.072, 7.68], [0.053, 6.23, 5.942], [9.991, 10.393, 6.069], [1.025, 9.971, 6.294], [5.131, 3.879, 12.01], [6.66, 10.376, 8.531], [6.28, 5.552, 6.366], [3.852, 8.416, 7.335], [5.303, 1.534, 5.278], [3.381, 3.003, 6.126], [5.571, 2.79, 7.705], [1.128, 8.597, 5.466], [10.307, 4.562, 12.089], [5.718, 0.02, 5.726], [2.946, 6.941, 5.375], [9.786, 4.713, 18.505], [7.902, 8.903, 17.451], [6.358, 9.158, 22.028], [8.01, 5.28, 20.222], [4.566, 7.914, 20.032], [6.355, 3.911, 22.03], [8.174, 3.505, 16.632], [8.108, 3.585, 23.84], [8.108, 8.836, 23.841], [4.606, 5.025, 22.323], [2.809, 10.386, 18.07], [1.117, 10.442, 20.278], [9.826, 0.709, 19.677], [9.856, 9.159, 22.025], [1.114, 1.142, 23.788], [8.106, 10.274, 22.315], [1.24, 3.934, 18.403], [2.639, 1.106, 19.613], [7.885, 3.889, 18.519], [9.86, 1.184, 21.834], [4.608, 1.142, 23.787], [2.854, 3.912, 22.03], [4.629, 5.333, 20.128], [8.36, 2.139, 19.411], [4.608, 10.273, 22.316], [4.577, 0.212, 20.072], [1.105, 3.583, 23.848], [1.113, 7.758, 19.786], [6.048, 7.955, 17.94], [6.357, 6.435, 21.838], [2.856, 7.689, 23.42], [6.403, 5.305, 18.185], [2.856, 2.436, 23.415], [4.608, 4.197, 18.234], [9.857, 2.438, 23.416], [5.997, 2.729, 18.677], [1.093, 8.747, 17.69], [1.102, 8.836, 23.842], [1.107, 5.023, 22.323], [9.96, 6.516, 19.569], [8.109, 7.425, 16.174], [2.859, 1.189, 21.828], [0.711, 2.02, 18.879], [2.835, 6.676, 19.712], [4.602, 3.583, 23.844], [6.419, 6.692, 19.642], [4.529, 9.16, 18.493], [9.86, 3.908, 22.029], [8.1, 1.146, 23.785], [1.191, 5.194, 20.177], [1.113, 6.395, 23.792], [1.106, 10.275, 22.315], [8.273, 7.636, 19.224], [2.861, 6.439, 21.836], [2.855, 9.163, 22.033], [9.856, 6.434, 21.838], [8.109, 6.394, 23.793], [9.842, 9.837, 18.216], [6.523, 1.071, 19.681], [6.355, 1.185, 21.829], [4.608, 8.832, 23.841], [6.358, 7.686, 23.42], [3.124, 2.883, 18.897], [0.126, 6.981, 17.6], [9.857, 7.691, 23.417], [3.04, 7.87, 17.875], [2.819, 5.315, 18.175], [6.355, 2.437, 23.413], [8.109, 5.024, 22.32], [4.607, 6.392, 23.797], [6.266, 10.445, 18.027], [0.965, 3.965, 16.471], [6.647, 6.396, 14.656], [0.741, 9.134, 15.832], [10.492, 1.266, 15.582], [8.301, 10.194, 15.94], [9.545, 5.356, 16.209], [0.447, 9.527, 12.349], [9.242, 8.485, 14.521], [4.328, 6.281, 11.298], [4.255, 10.023, 10.43], [7.039, 8.219, 13.312], [4.301, 6.678, 13.89], [4.586, 4.161, 16.313], [8.031, 10.309, 20.239], [2.69, 5.818, 15.681], [6.338, 1.582, 15.84], [6.562, 7.026, 10.225]]}, "structure_after_r2SCAN": {"cell_angstrom": [10.5, 10.5, 29.0], "elements": "O Si O Si O O O O O O Si O Si O O O O Si O Si O O O Si O O Si O O O O Si Si Si O O Si O Si O O O O O O O Si Si Si O Si O Si Si O Si O O O O Si O Si Si O O O O O O Si O O Hf O O O O O O O Hf O O Hf O O Hf Hf Hf Hf O O O O O Hf O O O O O Hf O Hf Hf Hf O Hf O Hf Hf O O O Hf O Hf Hf O O O O Hf O O O O O O Hf O O Hf O O Hf O O Hf Hf O O O Ca O Ba O Ca O Ca O Ca O O O O Ba Ba Ba", "tags": "1000110001011011010110111001100111110001110011100010011110000100000001001121121222111222111222112121122121211221121121122122122221122211211222111111111111111111", "positions_angstrom": [[1.126, 3.054, 10.202], [8.499, 0.38, 6.375], [6.005, 5.307, 7.967], [9.253, 5.872, 6.91], [7.293, 2.269, 11.995], [6.868, 3.853, 9.957], [2.183, 1.842, 8.156], [8.112, 10.235, 7.818], [0.698, 2.908, 6.236], [6.07, 9.163, 9.347], [9.8, 2.844, 7.083], [8.864, 6.222, 10.71], [0.959, 1.794, 9.262], [5.594, 0.103, 7.349], [2.454, 4.541, 11.626], [8.857, 0.253, 11.155], [1.512, 9.627, 7.824], [5.838, 9.239, 13.078], [10.091, 1.973, 8.419], [9.98, 6.661, 9.616], [4.29, 4.144, 9.588], [7.318, 10.379, 5.363], [6.747, 1.069, 9.681], [3.98, 4.641, 11.114], [6.29, 10.41, 11.948], [7.854, 5.862, 6.078], [1.434, 7.113, 6.061], [0.022, 1.523, 12.839], [2.947, 8.534, 9.712], [1.994, 0.681, 5.795], [9.397, 4.352, 7.449], [0.708, 8.042, 11.733], [10.427, 0.465, 11.702], [0.948, 4.434, 10.946], [8.77, 5.878, 13.949], [5.224, 9.889, 14.351], [5.011, 2.874, 6.16], [5.503, 6.865, 5.86], [4.252, 7.87, 5.868], [4.587, 8.636, 12.064], [2.176, 7.517, 12.182], [0.866, 0.58, 10.312], [9.069, 6.907, 8.174], [4.816, 9.271, 5.152], [0.227, 7.996, 10.148], [10.202, 7.093, 12.546], [6.732, 3.719, 11.598], [2.5, 8.381, 8.216], [2.096, 2.129, 6.551], [8.59, 2.023, 6.353], [3.754, 7.262, 12.392], [5.71, 4.23, 5.579], [5.738, 3.947, 8.844], [9.156, 5.707, 12.387], [7.511, 4.943, 12.215], [7.37, 0.847, 11.199], [0.616, 5.491, 9.73], [1.685, 7.072, 7.68], [0.053, 6.23, 5.942], [9.991, 10.393, 6.069], [1.025, 9.971, 6.294], [5.122, 3.832, 11.975], [6.66, 10.376, 8.531], [6.28, 5.552, 6.366], [3.852, 8.416, 7.335], [5.303, 1.534, 5.278], [3.381, 3.003, 6.126], [5.571, 2.79, 7.705], [1.128, 8.597, 5.466], [10.305, 4.534, 12.072], [5.718, 0.02, 5.726], [2.946, 6.941, 5.375], [9.494, 4.469, 18.134], [7.617, 8.827, 17.166], [6.039, 8.9, 21.584], [7.661, 5.018, 19.782], [4.266, 7.678, 19.604], [6.037, 3.653, 21.585], [7.879, 3.357, 16.204], [7.79, 3.327, 23.396], [7.789, 8.578, 23.397], [4.287, 4.767, 21.879], [2.491, 10.14, 17.65], [0.808, 10.213, 19.835], [9.521, 0.5, 19.266], [9.538, 8.901, 21.58], [0.796, 0.884, 23.344], [7.788, 10.016, 21.87], [0.964, 3.699, 18.02], [2.339, 0.861, 19.188], [7.576, 3.681, 18.107], [9.541, 0.926, 21.389], [4.29, 0.884, 23.343], [2.535, 3.654, 21.586], [4.322, 5.084, 19.681], [8.046, 1.907, 18.949], [4.289, 10.015, 21.871], [4.261, -0.031, 19.63], [0.786, 3.325, 23.404], [0.832, 7.528, 19.409], [5.77, 7.746, 17.536], [6.038, 6.177, 21.394], [2.538, 7.431, 22.975], [6.087, 5.1, 17.714], [2.538, 2.178, 22.971], [4.304, 3.964, 17.799], [9.538, 2.18, 22.972], [5.702, 2.513, 18.232], [0.846, 8.535, 17.328], [0.784, 8.578, 23.398], [0.788, 4.765, 21.878], [9.68, 6.301, 19.161], [7.898, 7.334, 15.955], [2.541, 0.931, 21.383], [0.409, 1.771, 18.408], [2.55, 6.432, 19.284], [4.284, 3.325, 23.399], [6.12, 6.462, 19.211], [4.231, 8.922, 18.062], [9.541, 3.65, 21.584], [7.781, 0.888, 23.341], [0.906, 4.949, 19.745], [0.794, 6.137, 23.347], [0.787, 10.017, 21.87], [7.983, 7.406, 18.868], [2.543, 6.181, 21.391], [2.537, 8.905, 21.589], [9.538, 6.176, 21.394], [7.79, 6.136, 23.349], [9.569, 9.595, 17.842], [6.206, 0.86, 19.26], [6.036, 0.927, 21.385], [4.289, 8.574, 23.397], [6.039, 7.428, 22.976], [2.828, 2.637, 18.473], [-0.083, 6.732, 17.216], [9.538, 7.433, 22.973], [2.759, 7.614, 17.455], [2.529, 5.073, 17.728], [6.036, 2.179, 22.969], [7.79, 4.766, 21.876], [4.288, 6.134, 23.353], [5.944, 10.254, 17.606], [0.683, 3.721, 16.089], [6.459, 6.309, 14.638], [0.519, 8.965, 15.491], [10.266, 1.157, 15.412], [8.056, 10.092, 15.635], [9.345, 5.14, 15.922], [0.433, 9.521, 12.279], [9.101, 8.34, 14.363], [4.273, 6.234, 11.178], [4.237, 10.067, 10.375], [6.941, 8.068, 13.082], [4.239, 6.632, 13.756], [4.293, 3.878, 15.875], [7.709, 10.076, 19.765], [2.397, 5.55, 15.24], [6.045, 1.498, 15.505], [6.571, 7.097, 10.386]]}, "run_times": ["melt and quench of 2 cells with the learned potential PET-MAD, 64 runs (160 atoms): 1,966 to 6,242 s each on 4 vCPUs (AMD EPYC, Intel Xeon).", "r²SCAN relaxation, 128 runs (160 atoms): 118 to 1,112 s each on 16 vCPUs (AMD EPYC, Intel Xeon).", "HSE06 single point, 4 runs (160 atoms): 519 to 1,405 s each on 16 vCPUs (AMD EPYC, Intel Xeon)."]}